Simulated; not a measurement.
{"step": "cyclo[CH(O)CHCHCHCHCH]* → C6H6* + O*", "abbreviations": {"C6H6": "benzene, C6H6"}, "face": "Ru(0001)", "about": "Part of a network of reactions for the thermal atomic layer deposition of Ru on itself. The slab was cut from the crystal at rev-vdW-DF2's lattice (a = 2.711, c = 4.276 Å), and is 6.4 Å thick, with its lowest 50% of atoms held. In rev-vdW-DF2's tests of this slab with Cl, CO and an adatom, a finer k-mesh than the energies' moved an energy of adsorption by up to 0.01 eV (0.5%), a wider cell (where the site was the same) by 0.01 eV (0.6%), and more held layers by 0.07 eV (3.3%), where the percentages are of those energies' mean size.", "method": "Plane-wave PAW DFT in our DFT code. rev-vdW-DF2 made the structures and vibrations, from starts that learned potentials proposed, and r²SCAN+rVV10, optB88-vdW and RPBE are single points on those structures. optB88-vdW is close kin to rev-vdW-DF2, so their agreement shows little, and RPBE has no dispersion, so it binds large fragments too weakly. A star marks what is adsorbed. Each fragment is alone in its cell on a clean face, where a film that grows is crowded and rough. Energies are electronic, with no zero-point energy unless they say so. The slab is Ru64, with its lowest 32 atoms held, in a cell of 1.02 nm² by 22.5 Å, with a dipole correction. Its k-mesh is 2×2 shifted for structures and 3×3 shifted for energies, which are extrapolated from a Gaussian smearing of 0.2 eV. Each energy had a search for lower electronic states. rev-vdW-DF2's also tested for a magnet, and the other methods have spin only where it found one. Wavenumbers are with the slab held still, so by the reduced mass the stretch of a bond to one of its atoms is too low, by up to about half where that atom is much the lighter. Reactants and products are each at their lowest found, and apart, from runs that aren't among those timed here. Atoms count as bonded within 1.22 times the sum of their covalent radii plus 0.1 Å, and hollows of different stacking aren't told apart.", "search": "The learned potential PET-MAD began 18 scans and 40 guesses with the bonds half made, and refined the lowest, which it also tried at 24 other places. Another learned potential climbed from 32 copies of the lowest tops. DFT tried 2 of the lowest paths, and a lower one may exist. Moves between sites and conformers are taken to be faster than the step. One calculator jumped between all these structures, which is the likely cause of any warning on its trajectory's energy.", "known_errors": ["Against 15 barriers of small molecules on Ru, Rh, Ir and NiAl, derived from measurements (three are those of functionals that match molecular beams, one of them RPBE), the mean absolute error was 0.41 eV (46% of the mean size) in rev-vdW-DF2, 0.50 (55%) in r²SCAN+rVV10, 0.35 (39%) in optB88-vdW and 0.16 (18%) in RPBE. On average rev-vdW-DF2 put the 7 from the gas 0.56 eV (77%) too low, the 5 splittings on the surface 0.29 eV (31%) too low and the 3 recombinations 0.28 eV (22%) too high. In rev-vdW-DF2, 29 differences between them of over 0.2 eV (0.87 on average) were 58% off, and 86% had the right sign. So rev-vdW-DF2 missed our pass mark (0.2 eV and 25%, with differences under 50% off and 85% right in sign). RPBE met it. Trends between faces are barely tested. No measured case had a halogen, a precursor or a large ligand, or was on Mo or a silicide.", "A random 162 steps were searched again on PET-MAD alone, about three times as hard and from another seed. In rev-vdW-DF2 its top was over 0.1 eV lower (about 14% of a typical barrier) in 24, and that much higher in 11. Only 10 of the lower ones were converged saddles that lead to the products, and those were at most 0.5 eV lower.", "As a test of the program alone, VASP made r²SCAN+rVV10 single points on the same structures for 1099 steps of smaller fragments without spin. Its barriers differed from our DFT code's by a mean 0.004 eV (0.6% of their mean size), and by at most 0.03."], "outcome": "The top is a saddle that was converged on DFT's forces, with a negative curvature along its mode. DFT relaxations from its two sides gave the structures before and after it. Those could stop at 0.05 eV/Å, so either may be a shelf and no true minimum.", "top_above_the_reactants_eV": {"rev-vdW-DF2": 0.45, "r²SCAN+rVV10": 0.47, "optB88-vdW": 0.43, "RPBE": 0.54, "range": "0.11 eV, 23% of their mean size (0.04 eV without RPBE)"}, "reaction_energy_eV": {"rev-vdW-DF2": -1.35, "r²SCAN+rVV10": -1.5, "optB88-vdW": -1.32, "RPBE": -1.23, "range": "0.27 eV, 20% of their mean size (0.18 eV without RPBE)", "signs": "agree"}, "rates": {"about": "By transition-state theory, at kT/h over the highest in free energy of the top and the two sides, with no tunnelling, diffusion or count of equivalent paths. Where two fragments meet, a constant is per site, and is to be multiplied by both coverages. The adsorbate's atoms vibrate harmonically on a rigid slab, with imaginary modes and those under 50 cm⁻¹ raised to that, which understates the entropy of what is loosely bound.", "°C": [200, 300, 400], "forward": {"rev-vdW-DF2_zero_point_change_to_the_top_eV": -0.02, "rev-vdW-DF2_prefactor_over_the_top_at_300_°C_per_s": "7.5e+12", "log10_rate_constant_per_s": {"rev-vdW-DF2": [8.2, 9.1, 9.7], "r²SCAN+rVV10": [8.0, 8.9, 9.6], "optB88-vdW": [8.5, 9.3, 9.9], "RPBE": [7.3, 8.3, 9.0], "range": [1.2, 1.0, 0.9], "range_without_RPBE": [0.5, 0.4, 0.3]}}, "backward": {"rev-vdW-DF2_zero_point_change_to_the_top_eV": 0.02, "rev-vdW-DF2_prefactor_over_the_top_at_300_°C_per_s": "1.3e+12", "log10_rate_constant_per_s": {"rev-vdW-DF2": [-7.4, -4.0, -1.6], "r²SCAN+rVV10": [-9.1, -5.4, -2.8], "optB88-vdW": [-6.7, -3.5, -1.1], "RPBE": [-7.0, -3.7, -1.3], "range": [2.4, 1.9, 1.7], "range_without_RPBE": [2.4, 1.9, 1.7]}}}, "in_rev-vdW-DF2": {"apart": {"cyclo[CH(O)CHCHCHCHCH]*": "O to 1 Ru; C to 1 Ru (×5)", "C6H6*": "C to 1 Ru (×3)", "O*": "O to 3 Ru"}, "along_the_path": {"before": {"eV_against_the_top_on_the_structures_mesh": -0.11, "parting_O1–C2_Å": 1.5, "bonded": "O to 2 Ru; C to 1 Ru (×5)"}, "top": {"eV_against_the_top_on_the_structures_mesh": 0.0, "parting_O1–C2_Å": 1.76, "bonded": "O to 3 Ru; C to 1 Ru (×5)"}, "after": {"eV_against_the_top_on_the_structures_mesh": -1.47, "parting_O1–C2_Å": 2.96, "bonded": "O to 3 Ru; C to 1 Ru (×6)"}}, "at_the_top": {"bonds_to_the_slab_Å": {"O1–Ru(s)": [2.01, 2.13, 2.15], "C4–Ru(s)": [2.23], "C6–Ru(s)": [2.27], "C8–Ru(s)": [2.24], "C10–Ru(s)": [2.29], "C12–Ru(s)": [2.2]}, "own_bonds_Å": {"O1–C2": 1.76, "C2–C4": 1.47, "C4–C6": 1.44, "C6–C8": 1.46, "C8–C10": 1.42, "C2–C12": 1.47, "C10–C12": 1.47}, "bader_charge_e": -0.96, "bader_charges_e": {"O1": -0.87, "C2": 0.18, "C4": -0.11, "C6": -0.12, "C8": -0.1, "C10": -0.11, "C12": -0.12}, "work_function_eV": {"clean": 5.3, "with_it": 4.25}, "d_band_centre_of_the_bonded_atoms_when_clean_eV": -1.46, "largest_move_of_a_slab_atom_Å": 0.15, "wavenumbers_cm-1": "420i 87 133 170 287 319 340 359 433 438 490 531 551 623 773 797 823 839 853 889 922 929 982 1080 1091 1113 1134 1283 1296 1353 1363 1384 1421 2990 3027 3038 3047 3060 3069", "structure_Å": "O1 0.00 0.00 1.37; C2 0.64 1.15 2.54; H3 0.36 0.55 3.41; C4 2.08 1.29 2.29; H5 2.71 0.49 2.69; C6 2.66 2.60 2.20; H7 3.70 2.72 2.54; C8 1.82 3.80 2.21; H9 2.26 4.72 2.58; C10 0.41 3.65 2.20; H11 -0.21 4.49 2.52; C12 -0.20 2.32 2.22; H13 -1.22 2.28 2.64; Ru(s) 1.27 -0.75 0.00; Ru(s) -0.20 1.71 0.10; Ru(s) -1.53 -0.73 0.05; Ru(s) 2.58 1.64 0.15; Ru(s) 1.19 4.02 0.08"}}, "run_times": ["a search for a fragment's poses with the learned potential PET-MAD (77 atoms): 211 s on 16 vCPUs (AMD EPYC).", "a search for a step's saddles with the learned potential PET-MAD (77 atoms): 726 s on 16 vCPUs (AMD EPYC).", "rev-vdW-DF2 search for a saddle and its ends in our DFT code, with the learned potential PET-MAD choosing the steps (77 atoms): 413 s on 16 vCPUs (AMD EPYC).", "rev-vdW-DF2 relaxation of a slab in our DFT code (64 atoms): 29 s on 16 vCPUs (AMD EPYC).", "rev-vdW-DF2 single point on a slab in our DFT code, with a search for lower electronic states, 3 runs (64 to 77 atoms): 16 to 310 s each on 16 vCPUs (AMD EPYC).", "r²SCAN+rVV10 single point on a slab in our DFT code, with a search for lower electronic states, 2 runs (64 to 77 atoms): 130 to 139 s each on 16 vCPUs (AMD EPYC).", "optB88-vdW single point on a slab in our DFT code, with a search for lower electronic states, 2 runs (64 to 77 atoms): 32 to 44 s each on 16 vCPUs (AMD EPYC).", "RPBE single point on a slab in our DFT code, with a search for lower electronic states, 2 runs (64 to 77 atoms): 24 to 33 s each on 16 vCPUs (AMD EPYC).", "searches for saddles and their ends with a learned potential, and not DFT (77 atoms): 16 s on one shared H100.", "rev-vdW-DF2 force constants of an adsorbate by finite differences in our DFT code, 3 runs (77 atoms): 277 to 440 s each on 16 vCPUs (AMD EPYC)."]}